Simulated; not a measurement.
{"formula": "Ag4CdGe2S7", "space_group": "Cc", "property": "lattice thermal conductivity", "of": {"temperature_K": 300}, "method": {"name": "the phonons' Boltzmann equation with three-phonon, four-phonon and isotope scattering, and wave-like tunnelling between branches, on forces from r²SCAN", "program": "The DFT code, phono3py 4.13 and FourPhonon 1.3, with our own scripts for the force constants", "known_error": "In our tests near 300 K, some in PBEsol, crystals that were too anharmonic for this method or had imaginary modes came out at 0.3 to 4 times the measured value."}, "notes": ["The crystal is taken as perfectly ordered, and any mixing of its elements on one kind of site, as in a solid solution, would usually lower the conductivity, and greatly if their masses differ widely.", "An element's sites are numbered in the order in which the structure lists them.", "Wavevectors q are in the reciprocal axes of the conventional cell.", "The remaining notes are on the crystal's structure and ground state.", "r²SCAN puts Cu's and Ag's filled d levels too high, so such a compound's gap is typically 0.6 to 1.1 eV too narrow, and can close."], "caution": "Some of these results are doubtful; see the notes after them.", "structure": {"cell": {"a": 17.568, "b": 6.834, "c": 10.588, "beta": 93.36}, "sites": [["Ag", "4a", 0, 0.1178, 0], ["Ag", "4a", 0.0683, 0.2998, 0.3547], ["Ag", "4a", 0.2182, 0.3148, 0.0744], ["Ag", "4a", 0.2752, 0.1703, 0.4543], ["Cd", "4a", 0.4275, 0.1697, 0.1657], ["Ge", "4a", 0.138, 0.1799, 0.711], ["Ge", "4a", 0.349, 0.3279, 0.7849], ["S", "4a", 0.046, 0.3245, 0.8143], ["S", "4a", 0.1098, 0.1252, 0.1656], ["S", "4a", 0.1636, 0.3421, 0.5412], ["S", "4a", 0.2445, 0.1722, 0.8571], ["S", "4a", 0.3185, 0.3591, 0.2557], ["S", "4a", 0.3895, 0.1852, 0.6127], ["S", "4a", 0.4398, 0.2917, 0.9379]], "relaxed_in": "r²SCAN", "starting_structure": "a calculated one from the Materials Project"}, "values": {"conductivity_W_per_m_K": null}, "ground_state": {"method": "r²SCAN", "program": "dft", "energy_above_hull_meV_per_atom": 4, "magnetic_order": "none"}, "notes_on_the_results": {"notes": ["The conductivity isn't settled, since at 300 K the calculated widths of its phonons are on average 10.5% of their frequencies, and we trust this perturbation theory only up to 8%. Without four-phonon scattering, whose calculated rates are unsure once they are so high, the mean width would be 6.3%. The fitted force constants give no imaginary phonon.", "The solution itself came to 0.28 W/(m K), as a mean over directions. That and the figures below may be far off, and count as no values. In our tests, crystals that were too anharmonic mostly came out at 0.4 to 0.9 times their measured conductivities, but CuI at 4 times. The force constants were fitted to the forces in 142 randomly displaced supercells, with Born charges found by perturbation theory with r²SCAN.", "By direction, the solution came to 0.31 W/(m K) along a, 0.24 along b and 0.29 along c, and its principal values are 0.24, 0.27 and 0.33. The lowest lies along b.", "The heat capacity is 1.68 MJ/(m³ K). In displacements as large as classical thermal motion's, the cubic forces are 22% of the harmonic ones. The strongest bonds set that figure, which says little of a loosely held atom. Over all the modes, most of which carry little heat, the phonons' widths are on average 10.5% of their frequencies, and would be 6.3% without four-phonon scattering. Four-phonon collisions make 33% of the scattering of those that carry the heat.", "Half of the heat is carried by phonons below 16 cm⁻¹, and nine tenths below 107, in a spectrum that reaches 423 and whose widest gap runs from 305 to 333. Half is carried by free paths of over 9.6 nm, in modes that hold 0.14% of the heat capacity. Half is carried by phonons that are faster than 1.5 km/s, and half by those that live longer than 5.7 ps. These medians follow whichever modes still carry the heat, so more scattering can raise them.", "By frequency, in steps of 50 cm⁻¹ from zero, the shares of the heat are 83, 7, 2, 1, 1 and 1%, with 5% above 300. By branch, counted from the lowest at each wavevector, the first 6 carry 30, 34, 4, 6, 1 and 0%, and the other 78 together 25%.", "These are the 8 modes with the largest shares of the heat on this mesh of 210 wavevectors, each with its number of equivalent wavevectors, its frequency, speed and lifetime, and their joint share: branch 2 at q = (1/3, 0, 0), ×2, 13 cm⁻¹, 2.0 km/s, 19 ps, 8.5%; branch 1 at q = (1/3, 0, 0), ×2, 10 cm⁻¹, 1.5 km/s, 30 ps, 8.4%; branch 4 at q = (0, 0, 1/5), ×2, 25 cm⁻¹, 2.8 km/s, 5.8 ps, 5.3%; branch 1 at q = (0, 0, 1/5), ×2, 10 cm⁻¹, 1.5 km/s, 19 ps, 5.1%; branch 2 at q = (0, 0, 1/5), ×2, 12 cm⁻¹, 1.9 km/s, 11 ps, 4.8%; branch 2 at q = (0, 1/7, 0), ×2, 12 cm⁻¹, 1.7 km/s, 12 ps, 4.5%; branch 2 at q = (1/3, 0, −1/5), ×2, 16 cm⁻¹, 1.7 km/s, 15 ps, 4.4%; branch 2 at q = (0, 1/7, 1/5), ×4, 16 cm⁻¹, 1.5 km/s, 6.3 ps, 3.1%. The modes nearest Γ also stand for the longer waves that the mesh misses, so their shares, and those of the lowest frequencies, depend on the mesh. The four-phonon rates are sampled at random, so the lifetime and share of a mode that is scattered mostly that way can be far off.", "It would be 22% higher without four-phonon scattering, the same with one isotope of each element, and the same by relaxation times, which treat every collision as resisting the flow. Tunnelling between modes gives 66% of it, or 0.19 W/(m K), which is left out of the shares of the heat above. Our own correction for the longest sound waves, which phono3py's mesh samples poorly, gives 8% of the conductivity. In grains of 100 nm, whose walls scatter every phonon, it is 0.27 W/(m K), or 96% as much. That includes 0.19 W/(m K) of tunnelling, which was calculated again with the walls' scattering added to the modes' widths. Of the heat in those grains, tunnelling aside, half is carried below 17 cm⁻¹ and nine tenths below 128, and the lowest three branches carry 64%. With tunnelling, the conductivity within such a grain is 0.29 W/(m K) along a, 0.24 along b and 0.27 along c. Tunnelling isn't calculated again for the mean values without four-phonon scattering and with one isotope of each element, but is held at 0.19 W/(m K).", "By the fitted force constants, the lowest optical mode at Γ is 24 cm⁻¹, with 82% of its kinetic energy on Ag (35% on Ag2 and 34% on Ag1); and the lowest mode of the waves that double the cell, at q = (0, 0, 1/2), is 20 cm⁻¹, with 71% of its kinetic energy on Ag (27% on Ag2 and 26% on Ag1) and 14% on S. Under 40 cm⁻¹ the fit can be off by tens of cm⁻¹, and can hide a weak instability. A mode can be low because its atoms are heavy, so these shares needn't show which atom is held most loosely.", "At 300 K its phonons are strongly damped. Heat then also shifts their frequencies, which is left out, and can change the value by a third or more.", "A separate calculation of its harmonic spectrum, by frozen waves, found no imaginary mode at its own wavevectors."]}, "run_times": {"this_property": ["Drawing of randomly displaced supercells: 4 s on 4 vCPUs (Intel Xeon).", "r²SCAN single point, 146 runs: from 12 s (84 atoms, 4 k-points) to 1.9 min (140 atoms, 2×2×2 k-mesh) on 16 vCPUs, summing to 81 min.", "r²SCAN DFPT permittivity and Born charges with their ground state (28 atoms, 45 k-points, 144-point k-mesh for the density and further k-points of its own for the field's response): 9.7 min on 16 vCPUs (AMD EPYC).", "phono3py and FourPhonon, phonon Boltzmann transport with three-phonon scattering and randomly sampled four-phonon processes, after a fit of force constants to given forces (28 atoms, 210 three-phonon q-points): 21 min on 32 vCPUs (Intel Xeon).", "Together these used 35 vCPU-hours."]}}